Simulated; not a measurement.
{"formula": "C12H36Cl2P4W", "space_group": "I-42m", "property": "refractive index and optical absorption", "method": {"name": "r²SCAN+rVV10 by independent particles, moved to HSE06's gap, without excitons, local fields, phonons or spin–orbit coupling", "program": "dft", "known_error": "We have no test on magnets, and in our tests on 54 other crystals with direct gaps over 1.2 eV, it missed the refractive index measured below the gap by 3% on average."}, "notes": ["In a magnet one shift for all transitions is crude, and those within an ion's own shell, which colour many such crystals, are missing. If p, d or f levels of W form a band edge, spin–orbit coupling mixes them, which can brighten a weak or forbidden transition, though not one that parity forbids, and can shrink the spread between polarisations.", "Spin–orbit coupling, which is left out, may change the gap and this spectrum.", "The onsets share the error of HSE06's gap. In our one test on a magnet of a 4d or 5d metal HSE06's gap was about 2 eV wider than the measured one, and in 44 magnetic insulators of 3d metals it missed by 0.7 eV on average.", "Coordinates of k are in the reciprocal axes of the conventional cell.", "The remaining notes are on the crystal's structure and ground state.", "Without a U, the gap in r²SCAN+rVV10 of a compound with moments on an open d shell can be several times too narrow.", "With spin–orbit coupling a gap in r²SCAN+rVV10 is usually too narrow, so it needn't be nearer the real one than the gap without.", "The magnetic orders were compared without spin–orbit coupling, which is strong on W, and can change which is lowest.", "r²SCAN+rVV10 can choose the wrong magnetic order, or give one to a crystal that really has none."], "caution": "Some of these results are doubtful; see the notes after them.", "structure": {"cell": {"a": 9.37, "c": 11.925}, "sites": [["W", "2a", 0, 0, 0], ["C", "8i", 0.2295, 0.2295, 0.4159], ["C", "16j", 0.1287, 0.3371, 0.1193], ["P", "8i", 0.1833, 0.1833, 0.0345], ["H", "8i", 0.1508, 0.1508, 0.4436], ["H", "16j", 0.0547, 0.404, 0.0725], ["H", "16j", 0.0739, 0.2977, 0.1938], ["H", "16j", 0.0992, 0.2789, 0.6444], ["H", "16j", 0.1904, 0.3231, 0.8643], ["Cl", "4e", 0, 0, 0.2073]], "relaxed_in": "r²SCAN+rVV10", "starting_structure": "a calculated one from the Materials Project"}, "values": {"refractive_index_at_long_wavelengths": 1.77, "electronic_permittivity": 3.13, "refractive_index_at_589_nm": 1.81, "refractive_index_at_589_nm_by_polarisation": {"across c": 1.83, "along c": 1.78}, "birefringence_at_long_wavelengths": 0.033, "birefringence_at_589_nm": 0.048, "abbe_number": null, "onset_of_direct_absorption_at_1_per_μm_eV": 2.46, "onset_above_band_gap_eV": 0.07, "onset_of_direct_absorption_at_10_per_μm_eV": 4.45, "direct_absorption_at_589_nm_per_μm": 0, "efficiency_of_an_ideal_solar_cell_0.5_μm_thick_by_direct_absorption_percent": 3.4}, "ground_state": {"method": "r²SCAN+rVV10", "program": "dft", "energy_above_hull_meV_per_atom": 48, "magnetic_order": "ferromagnetic", "kind_of_order_is_decided_in_this_method": false}, "notes_on_the_results": {"notes": ["Every transition is moved up by 0.72 eV, which makes the least direct gap 2.43 eV, as in HSE06. The band gap in HSE06 is 2.39 eV, and without phonons nothing is absorbed between the two.", "The transition across r²SCAN+rVV10's least direct gap, at the zone-boundary point k = (0.5, 0.5, 0), is weak: its Kane energy 2|p|²/m is 0.04 eV, as a mean over polarisations (0.06 across c and 0.00 along c). The first transition at that point whose mean Kane energy is 1 eV or more lies 2.03 eV higher.", "Some polarisation reaches 1 per μm at 2.44 eV, but from 2.61 to 3.79 eV none does, and only at 4.41 eV do they all. By axis, it is first reached at 2.44 eV across c and 4.41 eV along c. In between, the strongest absorption falls back to 0.00 per μm, at 2.76 eV.", "Up to 9 eV, the mean ε₂, smoothed by 0.1 eV, has peaks of 1.8 at 4.7 eV, 1.2 at 5.7 eV, 1.2 at 6.4 eV and 3.3 at 8.2 eV.", "The mean index doesn't rise from 656 nm to 486, where it is 1.80 and 1.80, so it has no Abbe number.", "Sunlight (AM1.5G) offers 7.6 mA/cm² above the band gap of 2.39 eV, of which a film 500 nm thick on a mirror, with no reflection at its front, absorbs 1.8. With only the radiative loss of a perfect absorber with that gap, a film's efficiency would be 3.4%.", "A weaker band lies below the main absorption, and the onset at 1 per μm may be either's.", "The remaining notes are on the crystal's structure and ground state.", "The magnetic order is undecided, since the lowest states are too close to rank with confidence. The spins lie 8.9 Å or more apart and hardly couple, so they would be paramagnetic at all but the lowest temperatures.", "The gap depends on the order: in r²SCAN+rVV10 and on the same k-points, another state, with opposed spins and no net moment, has a gap that is 0.09 eV wider."]}, "run_times": {"this_property": ["HSE06 single point with band energies (55 atoms, 16 k-points, bands at 2 k-points, spin-polarised): 66 s on 16 vCPUs (AMD EPYC).", "r²SCAN+rVV10 single point with independent-particle optics (55 atoms, 72 k-points, 36-point k-mesh for the optics, 202 bands, k·p interpolation between the k-points, spin-polarised): 83 s on 16 vCPUs (AMD EPYC).", "r²SCAN+rVV10 single point with independent-particle optics (55 atoms, 72 k-points, 1 k-point for the optics, 76 empty bands, spin-polarised): 57 s on 16 vCPUs (AMD EPYC).", "Together these used 55 vCPU-minutes."]}}